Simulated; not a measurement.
{"formula": "Cu3GeBr2F6", "space_group": "C2/m", "property": "relaxed structure and formation energy", "method": {"name": "r²SCAN+U (U = 3 eV on Cu)", "program": "dft", "known_error": "On oxides, oxysalts and halides of mono- and divalent Cu in our tests, each left out of the fit of its elements' energies, it missed measured formation enthalpies by 0.02 eV per atom on average. Its competing phases and elements may have used any of our builds. Put on one zero, their energies agreed within 0.13 meV per atom in nine of ten, but about one magnetic run in fifty ended in another state."}, "notes": ["A learned potential took the relaxation's first steps, and DFT finished it. No distortion of lower symmetry was looked for, except any that an order of spins or orbitals brings, so the crystal may be unstable against one.", "The hull is built from a list of measured and predicted phases of these elements, in the same method. Most of those were relaxed by a learned potential and then loosely by DFT, which in a few left the potential's cell as it was.", "The energies of the metals with a U, and of O₂, F₂ and Cl₂, each have a shift that is fitted to measured formation enthalpies.", "The states at the Fermi level are averaged over about 0.1 eV.", "A label such as Cu1 counts that element's sites, in the structure's order.", "Our list of phases has no other structure of this formula, so none was compared.", "r²SCAN+U can choose the wrong magnetic order, or give one to a crystal that really has none."], "caution": "Some of these results are doubtful; see the notes after them.", "structure": {"cell": {"a": 12.888, "b": 5.913, "c": 4.769, "beta": 92.82}, "sites": [["Cu", "2a", 0, 0, 0], ["Cu", "4f", 0.25, 0.25, 0.5], ["Ge", "2d", 0, 0.5, 0.5], ["Br", "4i", 0.1854, 0, 0.1525], ["F", "4i", 0.3771, 0, 0.6619], ["F", "8j", 0.0481, 0.2796, 0.7372]], "relaxed_in": "r²SCAN+U (U = 3 eV on Cu)", "before_relaxation": {"source": "a calculated one from the Alexandria database", "space_group": "C2/m", "cell": {"a": 12.743, "b": 6.113, "c": 4.93, "beta": 94.54}, "sites": [["Cu", "2a", 0, 0, 0], ["Cu", "4f", 0.25, 0.25, 0.5], ["Ge", "2d", 0, 0.5, 0.5], ["Br", "4i", 0.187, 0, 0.1628], ["F", "4i", 0.3726, 0, 0.6602], ["F", "8j", 0.0522, 0.2849, 0.7329]]}}, "values": {"formation_energy_eV_per_atom": -1.67, "energy_above_hull_meV_per_atom": 85, "band_gap_eV": 0.0, "states_at_fermi_level_per_eV_per_atom": 0.19, "unenhanced_sommerfeld_coefficient_mJ_per_K2_per_mol_of_atoms": 0.44, "density_g_per_cm3": 4.91, "volume_Å3_per_atom": 15.13, "magnetic_order": "ferromagnetic", "kind_of_order_is_decided_in_this_method": true, "net_moment_μB_per_formula_unit": 1.0, "dimensions_of_bonding": 3, "is_polar": false, "nearest_neighbours_Å": {"Ge–F": 1.8, "Cu–F": 2.18, "Cu–Br": 2.34}, "neighbours": {"Cu1": "4 F at 2.18 Å and 2 Br at 2.46 Å [CuF₄Br₂ octahedron, uneven bonds, angles 82 to 98°]", "Cu2": "2 F at 2.31 Å and 2 Br at 2.34 Å [CuF₂Br₂, flat, with angles of 87, 93 and 180°]", "Ge": "6 F (2 at 1.80 and 4 at 1.81 Å) [GeF₆ octahedron]", "Br": "3 Cu (2 at 2.34 and 1 at 2.46 Å)", "F1": "1 Ge at 1.80 Å and 2 Cu at 2.31 Å", "F2": "1 Ge at 1.81 Å and 1 Cu at 2.18 Å (Ge–F–Cu 144°)"}, "shortest_distances_of_other_pairs_Å": {"Cu–Cu": 2.96, "Cu–Ge": 3.54}, "lowest_mixture_of_other_formulas": [{"formula": "CuGeF6", "space_group": "P-1", "share_of_atoms": 0.667, "formation_energy_eV_per_atom": -2.374, "structure_is_by_analogy": true}, {"formula": "CuBr", "space_group": "F-43m", "share_of_atoms": 0.333, "formation_energy_eV_per_atom": -0.516}], "energy_above_that_mixture_meV_per_atom": 85}, "notes_on_the_results": {"notes": ["Through its 2 Br and 4 F, Cu1 shares corners with 4 Cu (Cu–Br–Cu 121°) and 4 Ge. Through its 2 Br and 2 F, Cu2 shares edges with 2 Cu, and corners with 2 Cu (Cu–Br–Cu 121°) and 2 Ge. Through its 6 F, Ge shares corners with 8 Cu.", "The formation energy is relative to Cu's fitted energy, diamond Ge, solid Br₂ and F₂'s fitted energy.", "Occupations of the d shells' natural orbitals, out of 1 for each spin, with U = 3 eV on Cu: Cu1, majority 1.00 × 3, 0.99 × 2 and minority 1.00 × 3, 0.99, 0.50; Cu2, majority 1.00 × 4, 0.98 and minority 1.00 × 2, 0.99, 0.98, 0.91.", "The electrons with a U may settle in several states, and this is the lowest that a search found in this cell.", "Its Fermi level lies about 0.3 eV below a gap of about 2.2 eV, with 1 hole between them for every 12 atoms.", "The crystal comes out as a metal with its U, which suits insulators: a U favours moments, and an order of charges or orbitals that would open a gap can be missed."]}, "run_times": {"relaxation_and_ground_state": ["The learned potential PET-MAD, first guess at the structure, which DFT may not use (12 atoms): 10 s on 4 vCPUs (AMD EPYC).", "r²SCAN+U single point, 9 runs (12 atoms): from 10 s (120 k-points, light settings) to 57 s (120 k-points, spin-polarised, light settings) on 4 vCPUs (Intel Xeon), summing to 4.3 min.", "r²SCAN+U single point, 15 runs (spin-polarised): from 14 s (12 atoms, 144 k-points, light settings) to 3.4 min (48 atoms, 144 k-points) on 16 vCPUs (Intel Xeon), summing to 11 min.", "r²SCAN+U search for the lowest filling of the orbitals, 2 runs (12 atoms, 18 k-points, spin-polarised, light settings): 34 to 38 s each on 4 vCPUs (Intel Xeon).", "r²SCAN+U relaxation (12 atoms, 216 k-points, spin-polarised, 8 steps): 55 s on 16 vCPUs (Intel Xeon).", "r²SCAN+U single point with band energies, 2 runs (12 atoms, 576 k-points, spin-polarised): 19 s (bands at 10 k-points) and 53 s (bands at 320 k-points) on 16 vCPUs.", "Together these used 3.9 vCPU-hours."]}}